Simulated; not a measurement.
{"formula": "Fe2(CO3)3", "space_group": "R3", "property": "Bader charges", "method": {"name": "r²SCAN+U (U = 2.5 eV on Fe), with Bader's analysis of the density", "program": "our DFT code", "known_error": "In our tests on over 100 crystals, our DFT code's and VASP's mean charges of an element differed by 0.01 e in the median, and by about 0.3 e at most, in perchlorates, where our DFT code's match a calculation with all the electrons."}, "notes": ["Sites are numbered by element in the order of the structure's list, and are given only where an element's atoms differ by 0.05 e or more.", "A Bader charge is not an oxidation state: in a salt it's usually smaller, and in an alloy it also counts how the atoms share the space.", "Our own script averages the atoms' charges, and gives any maximum of the density on a bond between two like atoms of a non-metal or metalloid to those atoms.", "The remaining notes are on the crystal's structure and ground state.", "In our tests on oxides, the gap in r²SCAN with a U missed measured ones by 0.5 eV on average, and was about as often too wide as too narrow.", "r²SCAN+U can choose the wrong magnetic order, or give one to a crystal that really has none."], "values": {"mean_charges_e": {"Fe": 2.0, "C": 2.4, "O": -1.24}, "charges_of_unlike_sites_e": {"O1": -1.27, "O2": -1.23, "O3": -1.26, "O4": -1.19, "O5": -1.27, "O6": -1.23}, "mean_basin_volumes_Å3": {"Fe": 7.9, "C": 3.1, "O": 14.1}}, "structure": {"cell": {"a": 12.268, "c": 7.663}, "sites": [["Fe", "3a", 0, 0, 0], ["Fe", "9b", 0.0417, 0.4584, 0.8715], ["C", "9b", 0.005, 0.2003, 0.8493], ["C", "9b", 0.1812, 0.1304, 0.3294], ["O", "9b", 0.053, 0.3733, 0.4257], ["O", "9b", 0.0516, 0.8176, 0.3251], ["O", "9b", 0.0888, 0.5184, 0.6264], ["O", "9b", 0.1476, 0.0639, 0.8316], ["O", "9b", 0.1508, 0.0567, 0.1941], ["O", "9b", 0.2106, 0.0949, 0.4694]], "relaxed_in": "r²SCAN+U (U = 2.5 eV on Fe)", "starting_structure": "a calculated one from the Materials Project"}, "ground_state": {"method": "r²SCAN+U", "program": "our DFT code", "energy_above_hull_meV_per_atom": 55, "magnetic_order": "antiferromagnetic"}, "notes_on_the_results": {"notes": ["The basins leave out 9% of the cell, where the density is under 0.001 electrons per bohr³."]}, "run_times": {"this_property": ["Our DFT code, r²SCAN+U single point with Bader charges (56 atoms, 54 k-points, spin-polarised): 1.7 min on 16 vCPUs (AMD EPYC)."]}}